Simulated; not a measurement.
{"formula": "VFe3Ir12", "space_group": "P4/mmm", "property": "magnetic ground state among collinear orders", "method": {"name": "r²SCAN", "program": "dft", "known_error": "On metals of V to Ni other than oxides and halides in our tests, it told rightly whether a magnet has a net moment or is an antiferromagnet in 82 of 96, made strong magnets' net moments 14% too large on average, and gave moments to 13 of 22 that have no magnetic order. Its competing phases and elements may have used any of our builds. Put on one zero, their energies agreed within 0.13 meV per atom in nine of ten, but about one magnetic run in fifty ended in another state."}, "notes": ["The moments are spins alone, and a site's is that within a sphere whose radius is about 0.4 of its atom's shortest bond.", "A label such as Fe1 counts that element's sites, in the structure's order.", "The values with spin–orbit coupling rest on a further run, with no atom moved and the spins started along c. All the others leave it out.", "r²SCAN puts the magnetic metals Cr, Fe and Co too low in energy beside many of their compounds, so one that has been made can seem unstable, most of all where that element is among its competing phases.", "Plain r²SCAN's moments in the antiferromagnetic metals that we tested were about right where the measured ones are large, but 1 to 2 μB too high where those are about 2 μB or less. Plain r²SCAN also gives moments, small or large, to many metals that have no magnetic order."], "caution": "Some of these results are doubtful; see the notes after them.", "structure": {"cell": {"a": 3.804, "c": 15.263}, "sites": [["V", "1a", 0, 0, 0], ["Fe", "1b", 0, 0, 0.5], ["Fe", "2g", 0, 0, 0.2519], ["Ir", "1c", 0.5, 0.5, 0], ["Ir", "1d", 0.5, 0.5, 0.5], ["Ir", "2h", 0.5, 0.5, 0.2492], ["Ir", "4i", 0, 0.5, 0.1231], ["Ir", "4i", 0, 0.5, 0.375]], "relaxed_in": "r²SCAN", "starting_structure": "a calculated one from the Alexandria database"}, "values": {"magnetic_order": "antiferromagnetic", "kind_of_order_is_decided_in_this_method": true, "net_moment_μB_per_formula_unit": 0.0, "site_moments_μB": {"Fe1": [3.23, -3.23], "Fe2": [3.26, -3.26]}, "with_spin_orbit": {"sizes_of_spin_moments_μB": {"Fe": 3.24}}, "without_it_on_the_same_k_points": {"sizes_of_spin_moments_μB": {"Fe": 3.26}}, "list_of_orders": [{"order": "the ground state's order (spins opposed in all of the Fe1–Fe2 pairs at 3.80 Å, half of the Fe1–Fe1 pairs at 3.81 Å and all of the Fe2–Fe2 pairs at 7.64 Å)", "energy_meV_per_magnetic_atom": -54}, {"order": "spins opposed in none of the Fe1–Fe2 pairs at 3.80 Å, half of the Fe1–Fe1 pairs at 3.81 Å and all of the Fe2–Fe2 pairs at 7.64 Å", "energy_meV_per_magnetic_atom": -48}, {"order": "spins opposed in all of the Fe1–Fe2 pairs at 3.80 Å, half of the Fe1–Fe1 pairs at 3.81 Å and none of the Fe2–Fe2 pairs at 7.64 Å", "energy_meV_per_magnetic_atom": -46}, {"order": "parallel spins", "energy_meV_per_magnetic_atom": 0}]}, "ground_state": {"method": "r²SCAN", "program": "dft", "energy_above_hull_meV_per_atom": 20}, "notes_on_the_results": {"notes": ["By their coarse meshes of k-points, the list's energies can be several meV off.", "Spins are opposed in all of the Fe1–Fe2 pairs at 3.79 Å and in half of the Fe1–Fe1 pairs at 3.80 Å. The spins form alternating (101) layers, 0.9 to 1.9 Å apart.", "This is the lowest state found from 14 collinear starts. The list's distances and energies, per Fe, are from rougher runs with fewer k-points, on the structure relaxed from parallel spins. With the two compared states relaxed and with the full k-points, this state lies 49 meV per Fe below parallel spins. The list leaves out further states, from −42 up.", "In its magnetic order, a distortion strains the crystal by up to 0.3%, which is averaged out in the structure that is given."]}}